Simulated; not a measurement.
{"formula": "C10H12Cl2N2Si", "space_group": "C2/c", "property": "orbital make-up of the electronic states", "method": {"name": "r²SCAN+rVV10, with Löwdin's projections of the states", "program": "our DFT code", "known_error": "In our tests on 61 crystals, our DFT code and VASP agreed within 0.05 eV on a centre and 1 point on a share nine times in ten, but another choice of orbitals often changes a share by 10 to 60% of itself, and typically moves a centre by 0.1 eV, or by 0.3 for an early metal's d and 0.7 for a metal's p."}, "notes": ["Our DFT code projects the states on free atoms' orbitals, made orthogonal by Löwdin's method, and our own script averages over energy, so counts and shares are approximate.", "A shell's centre is the mean energy of the middle 80% of its filled states, over all its element's atoms, and its marks are the means around their 10% and 90% points. Its count includes its share of the bonds, so a formally empty shell has one too.", "Energies are from the valence-band top, and states are counted down to −12 eV. A shell may have gaps between its marks, so its centre is a mean and needn't be a level. Weight in a distant band can pull a mark far out, and the centre too.", "The shares of the highest filled and the lowest empty state are means over any states that are degenerate with them. Those within 0.3 eV can differ, since a flatter band nearby can outweigh that state.", "The rest of the states lies in shells that aren't named, such as most elements' outer s, or in no orbital, as between the atoms.", "The remaining notes are on the crystal's structure and ground state.", "In a crystal of molecules, the gap in r²SCAN+rVV10 was typically 35 to 45% narrower than by G₀W₀ in our tests."], "caution": "Some of these results are doubtful; see the notes after them.", "structure": {"cell": {"a": 15.176, "b": 6.177, "c": 14.124, "beta": 119.93}, "sites": [["N", "8f", 0.1809, 0.1218, 0.0725], ["H", "8f", 0.0428, 0.1322, 0.7106], ["H", "8f", 0.0655, 0.3388, 0.574], ["H", "8f", 0.1085, 0.2527, 0.2538], ["H", "8f", 0.1583, 0.1667, 0.4895], ["H", "8f", 0.1981, 0.4002, 0.1599], ["H", "8f", 0.2111, 0.072, 0.9183], ["Si", "4c", 0.25, 0.25, 0], ["C", "8f", 0.0812, 0.0577, 0.6718], ["C", "8f", 0.095, 0.176, 0.5967], ["C", "8f", 0.1178, 0.1533, 0.1961], ["C", "8f", 0.1456, 0.0813, 0.5487], ["C", "8f", 0.1674, 0.2374, 0.1446], ["Cl", "8f", 0.108, 0.4513, 0.8912]], "relaxed_in": "r²SCAN+rVV10", "starting_structure": "a measured one from the Crystallography Open Database"}, "values": {"filled_shells": {"N 2p": {"electrons_per_atom": 3.5, "centre_eV": -5.11, "lower_mark_eV": -10.2, "upper_mark_eV": -1.5}, "H 1s": {"electrons_per_atom": 0.8, "centre_eV": -4.83, "lower_mark_eV": -9.4, "upper_mark_eV": -1.1}, "Si 3p": {"electrons_per_atom": 1.8, "centre_eV": -3.27, "lower_mark_eV": -6.2, "upper_mark_eV": -1.9}, "C 2p": {"electrons_per_atom": 2.9, "centre_eV": -4.66, "lower_mark_eV": -9.7, "upper_mark_eV": -1.1}, "Cl 3p": {"electrons_per_atom": 5.6, "centre_eV": -0.95, "lower_mark_eV": -3.1, "upper_mark_eV": -0.1}}, "shares_within_0.3_eV_of_the_valence_band_top_percent": {"Cl 3p": 66, "H 1s": 22, "C 2p": 5, "Si 3p": 2, "N 2p": 2, "the rest": 3}, "shares_within_0.3_eV_of_the_conduction_band_bottom_percent": {"C 2p": 70, "N 2p": 23, "Cl 3p": 1, "the rest": 5}, "shares_of_the_highest_filled_state_percent": {"Cl 3p": 80, "H 1s": 11, "Si 3p": 5, "C 2p": 3, "the rest": 1}, "shares_of_the_lowest_empty_state_percent": {"C 2p": 71, "N 2p": 21, "Cl 3p": 2, "Si 3p": 2, "the rest": 5}}, "ground_state": {"method": "r²SCAN+rVV10", "program": "our DFT code", "energy_above_hull_meV_per_atom": 236, "magnetic_order": "none"}, "notes_on_the_results": {"notes": ["What a shell has below the lowest energy that is counted, as in the 2s bands of N, O and F, is left out, so its count can be short. That limit may run through a band here, so the marks and centres of N 2p may depend on it."]}, "run_times": {"this_property": ["Our DFT code, r²SCAN+rVV10 single point with density of states (54 atoms, 5×5×5 k-mesh, 10×10×10 k-mesh for the density of states): 7.2 min on 16 vCPUs (Intel Xeon)."]}}